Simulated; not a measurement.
{"formula": "Fe4O3F5", "space_group": "Imm2", "property": "relaxed structure and formation energy", "method": {"name": "r²SCAN+U (U = 2.5 eV on Fe)", "program": "dft", "known_error": "On oxides and halides with a U in our tests, it missed measured formation enthalpies by 0.03 eV per atom and volumes by 1% on average. Its competing phases and elements may have used any of our builds. Put on one zero, their energies agreed within 0.13 meV per atom in nine of ten, but about one magnetic run in fifty ended in another state."}, "notes": ["A learned potential took the relaxation's first steps, and DFT finished it. No distortion of lower symmetry was looked for, except any that an order of spins or orbitals brings, so the crystal may be unstable against one.", "The hull is built from a list of measured and predicted phases of these elements, in the same method. Most of those were relaxed by a learned potential and then loosely by DFT, which in a few left the potential's cell as it was.", "The energies of the metals with a U, and of O₂, F₂ and Cl₂, each have a shift that is fitted to measured formation enthalpies.", "In our tests on fluorides of Cr and Co, the method favoured the metal's higher valence by about 0.2 eV per metal atom, which bears on the energy above the hull.", "A label such as Fe1 counts that element's sites, in the structure's order.", "The formation energy is relative to Fe's fitted energy, O₂'s fitted energy and F₂'s fitted energy.", "The relaxed crystal is itself among the listed phases, one from the Materials Project.", "In our tests on five chlorides and bromides, the gap in r²SCAN with a U was up to 1.5 eV too narrow. We have tested no fluoride, whose gap may be several eV too narrow.", "r²SCAN+U can choose the wrong magnetic order, or give one to a crystal that really has none."], "caution": "Some of these results are doubtful; see the notes after them.", "structure": {"cell": {"a": 6.091, "b": 6.915, "c": 6.406}, "sites": [["Fe", "2a", 0, 0, 0], ["Fe", "2b", 0, 0.5, 0.461], ["Fe", "4c", 0.2386, 0, 0.5015], ["O", "2a", 0, 0, 0.2949], ["O", "2a", 0, 0, 0.7004], ["O", "2b", 0, 0.5, 0.1673], ["F", "2b", 0, 0.5, 0.7745], ["F", "8e", 0.2393, 0.2037, 0.9893]], "relaxed_in": "r²SCAN+U (U = 2.5 eV on Fe)", "before_relaxation": {"source": "a calculated one from the Materials Project", "space_group": "Imm2", "cell": {"a": 6.208, "b": 7.06, "c": 6.487}, "sites": [["Fe", "2a", 0, 0, 0], ["Fe", "2b", 0, 0.5, 0.4668], ["Fe", "4c", 0.2401, 0, 0.5022], ["O", "2a", 0, 0, 0.2964], ["O", "2a", 0, 0, 0.7007], ["O", "2b", 0, 0.5, 0.1691], ["F", "2b", 0, 0.5, 0.7836], ["F", "8e", 0.2414, 0.2004, 0.995]]}}, "values": {"formation_energy_eV_per_atom": -2.186, "energy_above_hull_meV_per_atom": 37, "band_gap_eV": 1.05, "gap_is_direct": true, "least_direct_gap_eV": 1.05, "density_g_per_cm3": 4.51, "volume_Å3_per_atom": 11.24, "magnetic_order": "ferrimagnetic", "kind_of_order_is_decided_in_this_method": true, "net_moment_μB_per_formula_unit": 1.0, "dimensions_of_bonding": 3, "is_polar": true, "nearest_neighbours_Å": {"Fe–O": 1.88, "Fe–F": 2.01}, "neighbours": {"Fe1": "2 O at 1.89 and 1.92 Å and 4 F at 2.03 Å [FeO₂F₄ octahedron]", "Fe2": "1 O at 1.88 Å and 5 F (1 at 2.01 and 4 at 2.13 Å) [FeOF₅ octahedron, uneven bonds, angles 83 to 96°]", "Fe3": "3 O (1 at 1.91, 1 at 1.93 and 1 at 1.97 Å) and 3 F (2 at 2.06 and 1 at 2.16 Å) [FeO₃F₃ octahedron, uneven bonds, angles 76 to 105°]", "O1 and O2": "3 Fe at 1.89 to 1.97 Å", "O3": "3 Fe (1 at 1.88 and 2 at 1.91 Å)", "F1": "3 Fe (1 at 2.01 and 2 at 2.16 Å)", "F2": "3 Fe (1 at 2.03, 1 at 2.06 and 1 at 2.13 Å)"}, "shortest_distances_of_other_pairs_Å": {"Fe–Fe": 2.91}, "lowest_mixture_of_other_formulas": [{"formula": "Fe2O3", "space_group": "R-3c", "share_of_atoms": 0.417, "formation_energy_eV_per_atom": -1.703, "structure_is_from": "the Materials Project"}, {"formula": "FeF3", "space_group": "R-3c", "share_of_atoms": 0.333, "formation_energy_eV_per_atom": -2.638, "structure_is_from": "the Materials Project"}, {"formula": "FeF2", "space_group": "P4_2/mnm", "share_of_atoms": 0.25, "formation_energy_eV_per_atom": -2.537, "structure_is_from": "the Materials Project"}], "energy_above_that_mixture_meV_per_atom": 37}, "notes_on_the_results": {"notes": ["Through its 2 O and 4 F, Fe1 shares edges with 2 Fe, and corners with 8 Fe (Fe–O/F–Fe 131 to 138°). Through its 1 O and 5 F, Fe2 shares edges with 2 Fe, and corners with 8 Fe (Fe–O/F–Fe 124 to 132°). Through its 3 O and 3 F, Fe3 shares edges with 2 Fe, and corners with 8 Fe (Fe–O/F–Fe 124 to 138°).", "Another structure of this formula, one from the Materials Project in space group Amm2, lies 1 meV per atom above the crystal, which counts as a tie, and has nearly the same volume.", "Occupations of the d shells' natural orbitals, out of 1 for each spin, with U = 2.5 eV on Fe: Fe1, majority 1.00, 0.99 × 3, 0.98 and minority 0.27, 0.14 × 2, 0.13, 0.08; Fe2, majority 1.00 × 2, 0.99 × 2, 0.98 and minority 0.96, 0.13, 0.06, 0.05 × 2; Fe3, majority 1.00 × 2, 0.99 × 3 and minority 0.28, 0.17, 0.13, 0.10, 0.08.", "The electrons with a U may settle in several states, and this is the lowest that a search found in this cell.", "The band gap is direct, at the zone-boundary point k = (0.5, 0, 0.5). Both edges of the gap belong to the majority spin. The conduction bands are as low at the zone-boundary point k = (0.5, 0.5, 0.5), to within 0.01 eV. Here k is in the reciprocal axes of the conventional cell."]}, "run_times": {"relaxation_and_ground_state": ["The learned potential PET-OMat, first guess at the structure, which DFT may not use (12 atoms): 9 s on 4 vCPUs (AMD EPYC).", "r²SCAN+U single point, 19 runs: from 5 s (12 atoms, 45 k-points, spin-polarised, light settings) to 26 s (12 atoms, 288 k-points, spin-polarised) on 4 vCPUs (AMD EPYC), summing to 3.6 min.", "r²SCAN+U single point, 5 runs (spin-polarised): from 5 s to 10 s (both of those: 24 atoms, 48 k-points, light settings) on 16 vCPUs, summing to 39 s.", "r²SCAN+U search for the lowest filling of the orbitals, 2 runs (12 atoms, 3×3×3 k-mesh, spin-polarised, light settings): 6 to 29 s each on 4 vCPUs (AMD EPYC).", "r²SCAN+U relaxation (12 atoms, 5×5×5 k-mesh, spin-polarised, 6 steps): 9 s on 16 vCPUs (AMD EPYC).", "r²SCAN+U relaxation (12 atoms, 4×4×4 k-mesh, spin-polarised, 6 steps): 15 s on 4 vCPUs (AMD EPYC).", "r²SCAN+U single point with band energies, 2 runs (12 atoms, 288 k-points, spin-polarised): 21 s (bands at 96 k-points) and 22 s (bands at 23 k-points) on 16 vCPUs (Intel Xeon).", "Together these used 42 vCPU-minutes."]}}